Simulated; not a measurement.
{"formula": "Zr5Ge0.75Ga2.25", "space_group": "P6_3/mcm", "property": "random alloy", "of": {"alloy": "Zr5(Ge1-xGax)3", "x": 0.75}, "method": {"name": "r²SCAN on a special quasirandom cell of 64 atoms, at 0 K and without the entropy of mixing", "program": "The DFT code, and icet 4.0 for the arrangement", "known_error": "We have no test on such alloys, and in our tests on eight alloys of two metals, the mixing energy missed the measured or fitted one by 17 meV per atom on average, and by 48 in Cu–Au."}, "notes": ["In our tests on metals, r²SCAN made strong magnets' moments 14% too large on average, and gave moments to many that have no magnetic order, which can also shift a mixing energy."], "structure": {"cell": {"a": 8.095, "c": 5.712}, "sites": [["Zr", "4d", "1/3", "2/3", 0], ["Zr", "6g", 0.2455, 0, 0.25], [{"Ge": 0.25, "Ga": 0.75}, "6g", 0.6104, 0, 0.25]], "relaxed_in": "r²SCAN", "starting_structure": "one between the relaxed Zr5Ge3 and Zr5Ga3, both begun in the structure of Zr5Ge3, which is a calculated one from the Materials Project"}, "values": {"mixing_energy_meV_per_atom": -10.2, "interaction_parameter_eV_per_shared_site": -0.144, "formation_energy_eV_per_atom": -0.665, "net_spin_moment_μB_per_atom": 0.05, "mean_sizes_of_spin_moments_in_atomic_spheres_μB": {"Zr": 0.07}, "density_g_per_cm3": 6.84, "volume_Å3_per_atom": 20.26, "volume_above_vegards_law_percent": -0.2}, "ground_state": {"method": "r²SCAN", "program": "dft", "energy_above_hull_meV_per_atom": 1}, "notes_on_the_results": {"notes": ["Among measured and predicted phases the hull is of Zr4GaGe (I422), Zr3Ga2 (P4/mbm) and ZrGa (I4_1/amd), and lies 11 meV per atom below the end members in this structure, from which the mixing energy is taken.", "The mixing energy takes the end members on the cell's own k-points, and would be −10.1 meV per atom with them on their usual meshes. In our tests on small cells of metals, the k-points left errors of up to 4 meV per atom in the mixing energy.", "The cell's spins were started in the ferromagnetic order that was found for Zr5Ga3. No other start was tried, so a lower state may exist, and a real alloy's spins may be disordered. The mixing energy is taken from each end member's own lowest state, which for Zr5Ge3 has no moments.", "The structure is the supercell's average, in Zr5Ge3's symmetry, and the atoms lie up to 0.04 Å from its sites. A learned potential took the relaxation's first steps, and DFT finished it.", "The formation energy is relative to ω-Zr (lower in r²SCAN than its usual form), diamond Ge and α-Ga."]}, "run_times": {"this_property": ["r²SCAN single point, 5 runs (16 atoms): from 8 s (36 k-points, spin-polarised) to 68 s (324 k-points) on 4 vCPUs, summing to 2.5 min.", "r²SCAN relaxation, 2 runs (16 atoms): 28 s (175 k-points, 5 steps) and 57 s (324 k-points, 3 steps) on 4 vCPUs (Intel Xeon).", "r²SCAN single point with band energies (16 atoms, 175 k-points, bands at 78 k-points): 25 s on 4 vCPUs (AMD EPYC 9R45).", "The learned potential PET-MAD, first guess at the structure, which DFT may not use (16 atoms): 10 s on 4 vCPUs (AMD EPYC).", "r²SCAN single point, 10 runs (16 atoms): from 16 s (150 k-points, light settings) to 91 s (150 k-points, spin-polarised, light settings) on 4 vCPUs, summing to 7.1 min.", "r²SCAN single point, 23 runs (spin-polarised): from 12 s (16 atoms, 6×6×6 k-mesh, light settings) to 17 min (64 atoms, 75 k-points) on 16 vCPUs (Intel Xeon), summing to 40 min.", "r²SCAN relaxation, 4 runs: from 17 s (16 atoms, 175 k-points, 5 steps) to 22 min (64 atoms, 40 k-points, spin-polarised, 4 steps) on 16 vCPUs (Intel Xeon), summing to 24 min.", "r²SCAN single point with band energies (16 atoms, 324 k-points, bands at 78 k-points, spin-polarised): 65 s on 16 vCPUs (Intel Xeon).", "The learned potential PET-OMat, relaxations of the shaken end members, with the choice of their supercell (64 atoms): 15 s on 4 vCPUs (AMD EPYC).", "icet and the learned potential PET-OMat, search for a special quasirandom structure, and its relaxation to start DFT from (64 atoms): 17 s on 4 vCPUs (AMD EPYC).", "Together these used 18 vCPU-hours.", "Its runs, timed or not, include those on its pure end members."]}}